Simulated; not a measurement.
{"material": "amorphous Nb₁₉Ti₁₂Ta₆Te₆₃ oxide", "family": "optical oxide films and glasses", "design": {"base": "Te", "second": "Ti", "second_percent": 12, "third": "Ta", "third_percent": 6, "fourth": "Nb", "fourth_percent": 19}, "nominal_atomic_percent": {"Nb": 6.08, "O": 68.0, "Ta": 1.92, "Te": 20.16, "Ti": 3.84}, "method": "One cell of this glass, which learned potentials quenched from the melt and DFT then relaxed. One cell's values scatter about the glass's. Springs kept the hot anions from pairing. So fast a quench leaves more disorder than a real glass has, and the composition may really crystallise or unmix. VASP then calculated the cells in r²SCAN+rVV10 at one k-point, without spin. A cell counts as relaxed if no force is over 0.15 eV/Å. A learned potential proposes how the ions follow a strain or a field, and directions in which it slides are pinned. That can leave one cell's modulus a fifth too high. The moduli are Voigt's averages, an upper bound. Neighbours are counted within 1.32 times the cation's usual distance to its three nearest anions, and their means are over the cations. The mean bond length averages each kind of bond's median. The formation energy is from the elements' crystals and molecules, whose runs had their own cutoff and k-meshes, with no correction. The electrons' responses are plain r²SCAN's. The spectrum is of independent electrons on a finer mesh, with the empty bands raised by HSE06's shift. Tauc's line is fitted where α is 30,000 to 200,000 per cm, and no gap is given where it ends well below the cells' lowest transitions. The index is at 633 nm, from ε∞ in a finite field, with that spectrum's dispersion.", "check_against_measurements": {"summary": "Against measurements on dense films and bulk glasses of oxides and oxynitrides, this method's mean error, and its root-mean-square error in a change, were: density 1% low and 5% (45 cases); Young's modulus 18% low and 21% (29 cases); index 1% high and 3% (34 cases); dielectric constant κ 3% low and 37% (76 cases); Tauc gap 13% low and 23% (31 cases, and 1 with no value). Over amorphous materials of all sorts, they were 1% high and 2% for 50 bond lengths, and 1% high and 13% for 53 coordination numbers. No formation energy or thermal conductivity was compared.", "properties": {"density": {"bar": "met", "least_change_taken_as_resolved": "12%"}, "Young's modulus": {"bar": "missed, with an error in a change of 21% (23% among films), against a bar of 11% and 64% for predicting no change", "least_change_taken_as_resolved": "26%"}, "refractive index": {"bar": "missed, with an error in a change of 4.1% among films, against a bar of 3.5% and 19% for predicting no change", "least_change_taken_as_resolved": "7%"}, "dielectric constant κ": {"bar": "missed, with an error in a change of 37% (45% among films), against a bar of 15% and 90% for predicting no change", "least_change_taken_as_resolved": "57%"}, "Tauc gap": {"bar": "missed, with an error in a change of 23%, against a bar of 9% and 39% for predicting no change", "least_change_taken_as_resolved": "26%"}, "mean bond length": {"bar": "missed, with an error in a change of 2.7% among films, against a bar of 2% and 22% for predicting no change", "least_change_taken_as_resolved": "4%"}, "mean coordination number": {"bar": "missed, with an error in a change of 13% (15% among films), against a bar of 10% and 69% for predicting no change", "least_change_taken_as_resolved": "17%"}}}, "atoms_in_the_cell": {"Nb": 6, "O": 68, "Ta": 2, "Te": 20, "Ti": 4}, "density_g_per_cm3": 5.279, "mean_coordination": 4.719, "mean_bond_length_angstrom": 1.961, "formation_energy_ev_per_atom": -1.863, "static_dielectric_constant": 26.585, "refractive_index": 2.229, "tauc_gap_ev": 3.413, "electronic_dielectric_constant": 4.675, "hse06_gap_between_levels_at_gamma_ev": 3.839, "failures": ["It gave no elastic constants. They came out unstable, which this method's noise can cause."], "structure_from_the_learned_potential": {"cubic_cell_side_angstrom": 11.44, "positions_angstrom": {"Nb": [[4.596, 9.682, 6.117], [2.601, 9.739, 9.356], [9.099, 7.649, 0.73], [7.674, 9.886, 7.353], [4.474, 3.43, 4.672], [6.838, 1.32, 5.554]], "O": [[5.336, 2.259, 10.541], [1.634, 9.314, 11.022], [8.541, 8.2, 7.839], [2.552, 7.862, 8.662], [7.177, 5.965, 7.022], [8.94, 9.718, 0.771], [5.024, 1.624, 5.489], [5.734, 9.213, 2.799], [3.432, 10.042, 7.447], [9.676, 8.326, 3.241], [10.449, 11.273, 10.256], [0.296, 6.867, 3.703], [8.355, 7.699, 10.535], [6.647, 7.025, 4.412], [11.178, 7.59, 8.347], [3.396, 1.043, 0.486], [3.965, 10.621, 4.512], [0.814, 10.8, 4.574], [4.762, 4.16, 6.516], [10.155, 2.033, 2.918], [9.734, 10.342, 7.733], [3.07, 9.523, 2.008], [1.329, 7.823, 6.009], [7.269, 0.296, 4.065], [6.801, 2.375, 1.604], [4.144, 8.058, 5.299], [7.54, 7.491, 1.883], [6.087, 8.473, 6.788], [2.307, 2.958, 9.706], [8.121, 0.4, 6.903], [10.078, 2.234, 7.889], [2.714, 2.844, 5.103], [8.42, 9.443, 5.36], [9.893, 11.059, 3.691], [10.003, 6.549, 5.88], [0.499, 4.734, 0.445], [0.816, 10.077, 8.571], [9.907, 3.01, 0.571], [10.98, 7.903, 0.518], [6.55, 3.152, 4.308], [8.767, 2.289, 5.435], [6.053, 7.246, 9.358], [7.84, 3.636, 10.519], [8.915, 5.547, 9.045], [4.323, 2.535, 2.937], [2.012, 7.251, 1.559], [10.882, 4.018, 5.194], [1.305, 1.807, 7.2], [0.161, 11.185, 1.516], [7.81, 0.617, 10.937], [4.325, 2.0, 8.233], [5.218, 7.278, 0.495], [2.274, 0.808, 3.206], [8.514, 5.042, 4.211], [4.288, 5.202, 4.191], [6.376, 5.055, 2.171], [6.926, 2.612, 7.253], [3.156, 3.723, 0.729], [4.274, 9.28, 10.171], [9.273, 5.657, 0.508], [0.618, 4.129, 7.734], [1.783, 5.187, 5.447], [6.891, 10.045, 8.929], [0.562, 1.819, 4.849], [2.827, 0.155, 9.525], [2.032, 4.989, 2.63], [0.923, 2.38, 1.91], [6.117, 10.872, 6.319]], "Ta": [[2.906, 2.197, 1.786], [0.017, 0.607, 3.141]], "Te": [[2.203, 6.381, 4.025], [8.325, 9.951, 3.567], [10.719, 8.026, 4.886], [9.232, 4.725, 5.888], [9.459, 0.074, 0.383], [1.322, 6.864, 7.631], [9.877, 1.056, 6.447], [7.592, 3.753, 2.801], [0.585, 2.528, 8.797], [5.787, 7.004, 2.461], [5.957, 8.579, 10.705], [10.905, 3.645, 2.05], [5.629, 6.705, 5.962], [10.584, 9.418, 9.149], [5.526, 3.456, 8.106], [2.136, 0.66, 5.186], [4.451, 10.573, 2.62], [2.226, 5.45, 0.656], [1.081, 8.921, 1.347], [9.574, 4.426, 10.485]], "Ti": [[3.606, 1.719, 9.978], [6.947, 2.201, 11.269], [1.037, 3.524, 5.919], [7.734, 6.828, 8.6]]}}, "structure_relaxed_by_dft": {"cubic_cell_side_angstrom": 11.433, "positions_angstrom": {"Nb": [[4.714, 9.519, 5.866], [2.805, 9.642, 9.21], [9.196, 7.826, 0.872], [7.753, 9.88, 7.358], [4.456, 3.489, 4.759], [6.622, 1.376, 5.985]], "O": [[5.274, 2.151, 10.239], [1.729, 9.471, 10.916], [8.72, 8.198, 7.772], [1.975, 7.609, 8.806], [7.187, 5.928, 7.447], [8.838, 9.852, 0.83], [4.853, 1.582, 5.482], [5.775, 9.811, 3.853], [3.591, 9.607, 7.358], [9.829, 7.973, 2.842], [10.391, 10.915, 10.094], [0.791, 7.774, 4.01], [8.279, 7.856, 10.646], [6.84, 6.334, 4.765], [0.108, 8.422, 6.953], [3.449, 1.088, 0.686], [3.581, 10.572, 4.602], [0.869, 10.845, 4.42], [4.911, 4.129, 6.614], [10.127, 2.168, 3.055], [9.853, 10.45, 7.536], [3.504, 9.541, 1.96], [2.329, 6.892, 6.181], [7.291, 0.676, 4.231], [6.524, 2.234, 1.407], [4.337, 7.925, 5.055], [7.432, 7.632, 1.984], [6.216, 8.437, 6.711], [1.473, 1.553, 9.785], [8.104, 0.473, 7.177], [10.1, 2.179, 8.441], [2.738, 2.898, 5.183], [8.145, 9.511, 5.218], [9.694, 11.084, 3.792], [10.125, 6.535, 5.357], [0.447, 4.805, 0.325], [1.1, 10.348, 8.492], [9.661, 3.331, 0.969], [10.998, 8.175, 0.38], [6.479, 3.267, 4.456], [8.388, 2.55, 6.025], [6.135, 7.026, 9.508], [7.762, 3.762, 10.618], [9.239, 5.756, 9.208], [4.311, 2.934, 2.894], [1.979, 7.122, 1.202], [10.599, 3.894, 5.854], [0.874, 1.989, 7.063], [0.008, 11.111, 1.575], [7.866, 0.681, 10.8], [3.489, 2.635, 8.547], [5.239, 6.836, 0.662], [2.663, 0.909, 3.184], [8.966, 4.665, 3.673], [4.048, 5.288, 4.467], [6.607, 4.859, 2.113], [6.288, 2.216, 7.752], [2.942, 3.318, 11.306], [4.107, 8.532, 10.107], [9.319, 5.885, 0.555], [1.545, 4.391, 7.285], [1.269, 5.06, 4.516], [6.975, 9.892, 8.921], [0.639, 1.873, 4.587], [3.557, 11.264, 9.634], [2.638, 4.662, 1.911], [0.93, 2.411, 1.873], [6.106, 10.921, 6.405]], "Ta": [[2.879, 2.594, 1.705], [11.195, 0.518, 3.224]], "Te": [[2.412, 6.565, 4.267], [7.717, 10.347, 3.621], [10.499, 8.271, 4.581], [9.029, 4.926, 5.532], [9.543, 0.047, 0.202], [0.944, 6.788, 7.506], [9.766, 1.364, 6.733], [7.501, 3.268, 2.818], [0.648, 2.861, 8.698], [5.965, 6.632, 2.522], [5.811, 8.26, 10.862], [10.98, 3.722, 2.272], [5.775, 6.539, 6.307], [10.894, 9.441, 8.722], [5.143, 3.53, 8.442], [2.139, 0.714, 5.112], [4.302, 10.945, 2.809], [2.216, 5.408, 0.225], [1.232, 8.895, 1.172], [9.554, 4.49, 10.685]], "Ti": [[3.328, 1.607, 10.256], [6.881, 2.176, 11.076], [1.038, 3.643, 5.735], [7.958, 6.974, 8.855]]}}, "run_times": ["melt and quench on the learned potential PET-MAD-S 1.6 (with VASP's single points, to correct its pressure), 6 runs (97 to 100 atoms): 4,026 to 7,383 s each on 4 vCPUs (AMD EPYC, Intel Xeon).", "r²SCAN+rVV10 relaxation in VASP, 6 runs (97 to 100 atoms): 568 to 5,213 s each on 16 vCPUs (AMD EPYC, Intel Xeon).", "r²SCAN response to a field in VASP, 4 runs (97 to 100 atoms): 1,946 to 3,088 s each on 16 vCPUs (AMD EPYC, Intel Xeon).", "r²SCAN+rVV10 force constants in VASP, 4 runs (97 to 100 atoms): 596 to 931 s each on 16 vCPUs (AMD EPYC, Intel Xeon).", "r²SCAN+rVV10 elastic constants in VASP, 5 runs (97 to 100 atoms): 922 to 1,087 s each on 16 vCPUs (AMD EPYC, Intel Xeon).", "HSE06 levels in VASP, 4 runs (97 to 100 atoms): 228 to 366 s each on 16 vCPUs (AMD EPYC, Intel Xeon).", "r²SCAN optical spectrum in VASP, 4 runs (97 to 100 atoms): 632 to 1,611 s each on 16 vCPUs (AMD EPYC, Intel Xeon).", "r²SCAN+rVV10 elastic constants in VASP, with no result: 1,402 s on 16 vCPUs (AMD EPYC)."]}